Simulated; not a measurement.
{"formula": "W3MoS8", "space_group": "P-6m2", "property": "Seebeck coefficient against doping and temperature", "of": {"carriers": "holes"}, "method": {"name": "Boltzmann equation at a constant relaxation time, on r²SCAN's bands with spin–orbit coupling and without rVV10", "program": "The DFT code and BoltzTraP2 26.3.1", "known_error": "In our tests on 18 doped crystals with gaps under 1 eV in r²SCAN, it missed 76 measured coefficients by 24 μV/K in the median, and nine in ten by under 100. Our checks add no k-points between the lines that a note describes, so a value can occasionally be off by several times what they show, above all where many bands cross near an edge, as in a supercell."}, "notes": ["Each mass is that of one parabolic band with as many holes and the same conductivity or Seebeck coefficient. Those are of the holes alone, and count the undoped crystal's own among them.", "The values without an axis are for grains of all orientations side by side.", "While one sign of carrier conducts, the coefficient depends on how the relaxation time changes with energy, and not on its length. The second set of values has scattering in proportion to the density of states, which in doped crystals missed measurements by more, nearly always falling short, and sometimes had the wrong sign.", "Doping only moves the Fermi level in the static crystal's bands, which is crude at 10²¹ per cm³. Phonon drag and polarons are left out, and whether the crystal can be so doped or so heated isn't calculated."], "caution": "Some of these results are doubtful; see the notes after them.", "values": {"net_doping_per_cm3": [1e+18, 1e+19, 1e+20, 1e+21], "seebeck_coefficient_microvolt_per_K": {"300 K": [441, 247, 89, 40], "600 K": [532, 336, 156, 66], "900 K": [462, 392, 207, 89]}, "seebeck_coefficient_with_scattering_by_density_of_states_microvolt_per_K": {"300 K": [408, 217, 61, 5], "600 K": [491, 295, 114, 14], "900 K": [492, 340, 152, 26]}, "seebeck_coefficient_by_axis_microvolt_per_K": {"a": {"300 K": [450, 255, 85, 36], "600 K": [533, 336, 153, 64], "900 K": [452, 391, 205, 88]}, "c": {"300 K": [390, 195, 131, null], "600 K": [527, 336, 185, null], "900 K": [541, 403, null, null]}}, "conductivity_over_relaxation_time_1e18_per_ohm_m_s": {"300 K": [0.034, 0.33, 3.1, 30], "600 K": [0.032, 0.32, 3.2, 30], "900 K": [0.038, 0.32, 3.1, 30]}, "conductivity_over_relaxation_time_by_axis_1e18_per_ohm_m_s": {"a": {"300 K": [0.043, 0.43, 4.3, 40], "600 K": [0.043, 0.43, 4.2, 40], "900 K": [0.051, 0.42, 4.1, 39]}, "c": {"300 K": [0.015, 0.14, 0.73, null], "600 K": [0.011, 0.11, 1.1, null], "900 K": [0.013, 0.11, null, null]}}, "undoped_seebeck_coefficient_microvolt_per_K": {"600 K": -67, "900 K": -17}, "undoped_seebeck_coefficient_with_scattering_by_density_of_states_microvolt_per_K": {"600 K": 348, "900 K": 329}, "undoped_seebeck_coefficient_by_axis_microvolt_per_K": {"a": {"600 K": -109, "900 K": -46}, "c": {"600 K": 474, "900 K": 302}}, "undoped_conductivity_over_relaxation_time_1e18_per_ohm_m_s": {"600 K": 0.00056, "900 K": 0.021}, "undoped_conductivity_over_relaxation_time_by_axis_1e18_per_ohm_m_s": {"a": {"600 K": 0.00078, "900 K": 0.029}, "c": {"600 K": 0.00012, "900 K": 0.0052}}, "undoped_carriers_of_each_sign_per_cm3": {"600 K": 8600000000000000.0, "900 K": 3.5e+17}, "fermi_level_below_the_valence_band_top_eV": {"300 K": [-0.07, -0.01, 0.11, 0.47], "600 K": [-0.19, -0.07, 0.09, 0.46], "900 K": [-0.33, -0.16, 0.05, 0.44]}, "conductivity_mass_in_electron_masses": {"300 K": [0.83, 0.85, 0.91, 0.93], "600 K": [0.88, 0.88, 0.89, 0.93], "900 K": [0.89, 0.89, 0.9, 0.95]}, "seebeck_mass_in_electron_masses": {"300 K": [0.67, 0.66, 0.67, 1.3], "600 K": [0.68, 0.68, 0.7, 1.1], "900 K": [0.71, 0.71, 0.73, 1.0]}, "highest_power_factor_over_relaxation_time_1e10_W_per_m_K2_s": {"300 K": 4.9, "600 K": 13, "900 K": 24}, "doping_at_that_power_factor_per_cm3": {"300 K": 1e+21, "600 K": 1e+21, "900 K": 1e+21}, "seebeck_coefficient_at_that_power_factor_microvolt_per_K": {"300 K": 40, "600 K": 66, "900 K": 89}, "with_a_coefficient_of_at_least_100_microvolt_per_K": {"highest_power_factor_over_relaxation_time_1e10_W_per_m_K2_s": {"300 K": 2.5, "600 K": 8.1, "900 K": 21}, "doping_at_that_power_factor_per_cm3": {"300 K": 4e+19, "600 K": 2e+20, "900 K": 7e+20}, "seebeck_coefficient_at_that_power_factor_microvolt_per_K": {"300 K": 146, "600 K": 120, "900 K": 101}}, "gap_of_these_bands_eV": 0.93}, "structure": {"cell": {"a": 3.171, "c": 24.954}, "sites": [["W", "1a", 0, 0, 0], ["W", "2h", "1/3", "2/3", 0.2503], ["Mo", "1b", 0, 0, 0.5], ["S", "2g", 0, 0, 0.1877], ["S", "2g", 0, 0, 0.3129], ["S", "2h", "1/3", "2/3", 0.0626], ["S", "2h", "1/3", "2/3", 0.4376]], "relaxed_in": "r²SCAN+rVV10", "starting_structure": "an ordered model of a disordered alloy, made by putting other elements into a structure from the Materials Project or the Crystallography Open Database and relaxing it with the learned potential PET-OMat"}, "ground_state": {"method": "r²SCAN+rVV10", "program": "dft", "energy_above_hull_meV_per_atom": 0, "magnetic_order": "none"}, "notes_on_the_results": {"notes": ["The undoped crystal's own electrons and holes change the coefficient by 10 μV/K or more up to 10¹⁸ per cm³ at 900 K, and the second set's often at heavier doping and lower temperature too. Those values hang on the gap, and on giving electrons and holes the same relaxation time. r²SCAN usually makes a gap too narrow. HSE06 gives these bands a gap of 1.29 eV.", "The bands have a gap of 0.93 eV, against a gap of 0.95 eV without spin–orbit coupling.", "The sums count the calculated bands' states within 1.2 eV of the band edges, with BoltzTraP2's limit on the Fermi function's argument (fd._FD_XMAX) set to 60. For the second set, our script finds the mean squared velocity at each energy in bins of 0.005 meV, on up to eight randomly shifted k-meshes.", "BoltzTraP2 interpolated the bands from 216 k-points that symmetry leaves distinct, and misses further points near the edges by about 1 meV. The crystal's lattice planes lie up to 25.0 Å apart, so each k-point near a band edge was put on a line of 16 across the zone, at right angles to those planes. As a check, the sums were repeated with lines of half as many, and with a Fourier series that is smoother from one line to the next, each time with other random shifts. That changes the given tables of Seebeck coefficients and conductivities by 5% or less, with a coefficient's size taken as at least 86 μV/K and at most 500. Any that it changes by over 5%, or doesn't give, is null, as is an axis's coefficient wherever its conductivity is. So is any mass or power factor that rests on one, or itself changes by over 10%, or whose best doping isn't settled.", "The undoped values hang on the gap, and the coefficient above all on the assumption that electrons and holes have the same relaxation time. At 600 and 900 K the two sets disagree even in its sign, so the bands alone don't settle it. At 600 K they hold only for a perfect crystal, since a real one's defects can outnumber so few carriers. At 300 K so few carriers cross the gap that they aren't given.", "The highest power factor is sought among the dopings of 10¹⁷ to 10²¹ per cm³ that give the coefficient the carriers' own sign, and leave the Fermi level within 0.5 eV of the gap. At 300, 600 and 900 K it is still rising at one of those limits. At 300, 600 and 900 K its coefficient is under 100 μV/K in size, so the carriers' own conduction of heat would leave a poor thermoelectric.", "The remaining notes are on the crystal's structure and ground state.", "At its size, the gap in r²SCAN+rVV10 is typically 20 to 40% too narrow, by our tests, and can be under half the real one."]}, "run_times": {"this_property": ["r²SCAN single point, 2 runs (12 atoms): 8 s (49 k-points) and 18 s (288 k-points) on 4 vCPUs (AMD EPYC).", "r²SCAN single point with band energies (12 atoms, 200 k-points, bands at 91 k-points): 10 s on 16 vCPUs (AMD EPYC).", "r²SCAN single point with band energies (12 atoms, 200 k-points, bands at 13 k-points): 16 s on 4 vCPUs (AMD EPYC).", "r²SCAN+SOC single point with band energies, 3 runs (12 atoms, 162 k-points): from 26 s (bands at 51 k-points) to 75 s (bands at 169 k-points) on 16 vCPUs, summing to 2.5 min.", "BoltzTraP2, band interpolation and Boltzmann transport, 3 runs (12 atoms, 22 bands): from 33 s (120 irreducible k-points) to 87 s (216 irreducible k-points) on 4 vCPUs (Intel Xeon), summing to 3.2 min.", "Together these used 58 vCPU-minutes."]}}